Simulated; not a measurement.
{"compound": "Cd(C6H10NS2)2(py)", "formula": "C17H25CdN3S4", "g_per_mol": 512.1, "ligands_with_charges_guessed_from_their_bond_lengths": {"C6H10NS2": "S=C([S-])N1CCCCC1, bound by 2 S", "py": "c1ccncc1, bound by 1 N"}, "crystal": "The start is a measured structure (at 180 K, Mlowe et al., 2014, doi:10.1039/C4NJ01201A; COD 7054436). As it's used here, it's in P2_1/c and is made of molecules, with 4 C17H25CdN3S4 in a primitive cell.", "method": "Plane-wave PAW DFT in VASP 6.6.1, at 520 eV, without spin–orbit coupling. rev-vdW-DF2 relaxed the crystal, with its cell and in its starting symmetry unless a mode at Γ proved clearly unstable, and the free molecule. r²SCAN-D4, r²SCAN+rVV10 and, in all but the dearest crystals, PBE0-D4 are single points on those structures. The compound is taken to stay this crystal and to evaporate whole: melting, other crystal forms, the loss of a ligand and decomposition weren't calculated, so a value doesn't show that it can be sublimed. Each molecule is in a cube that keeps it over 9 Å from its images, with a dipole correction. The crystal's k-mesh is 2×2×1 for its energies, in a primitive cell of 8.7×9.8×24.2 Å, and repeats over at least 10.5 Å for its relaxation. PBE0's exact exchange is cut off at 7 Å in both phases. No larger or smaller molecule was tried in the vapour. Its vibrations weren't calculated, so it has no vapour pressure, and the crystal's stability is untested.", "known_errors": ["In a check against measurements, rev-vdW-DF2 met our marks for enthalpies and temperatures, but missed our mark for changes between like compounds. They're mostly halides, carbonyls, cyclopentadienyls and β-diketonates, with no amide or alkoxide. Some vibrations, single points and gases' shapes were redone after its first scores.", "On 69 measured crystals the enthalpy's mean error was 13% in rev-vdW-DF2, 13% in r²SCAN-D4, 19% in r²SCAN+rVV10 and 11% in PBE0-D4, with biases of +8%, +3%, +17% and +3%. Part of that is the measurements', as two of one compound differ by 13% on average, in the 39 that have several. In rev-vdW-DF2 the change between 92 like pairs was off by 14 kJ/mol (81% of its mean size), with the right sign in 40 of the 53 changes of 10 kJ/mol or more.", "On 29, the kelvins at which a measured pressure is reached were off by 8%, 12%, 8% and 12%, in that order of methods, and the pressures by a mean 1.0, 1.6, 1.0 and 1.7 powers of ten. For the 16 metal-organics, hypothetical packings included, log10 of the calculated pressure over the measured one averaged +1.2, +1.9, +0.1 and +2.4, and 9 M(acac)3's entropies of sublimation were 12 to 20% too high, which r²SCAN+rVV10's high enthalpies offset.", "Hypothetical packings were off by 24% in 25 enthalpies and 15% in 6 temperatures, in rev-vdW-DF2. The worst temperature, ZrBr4's, was off by -44%.", "A second DFT program, our DFT code, repeated 44 early crystals' static energies on the same structures. It differed by a mean 1.5% in r²SCAN+rVV10, but was always lower in rev-vdW-DF2: by 4 to 7% for compounds with carbon, and by up to 18% for halides.", "In small crystals, 680 eV (six tested) or finer grids (five) moved the static energies by 0.6% at most. Another 3 Å on the least vacuum and the mesh's least repeat (eleven) moved them by up to 0.3%, or 2% in SbI3. A larger cell for the vibrations moved six crystals' entropies by up to 1.6%, and their lowest optical modes by up to 7%, but in 39 whose first cell had forces of over 0.04 eV/Å it moved the entropy by up to 6%, and in 17 of those a low mode by 10 to 58%. ", "For a random 30 early molecules of over 35 atoms, a longer search of the gas's shapes, from another seed, gained at most 0.6 kJ/mol (0.3% of the static energy). "], "spin": {"net_unpaired_electrons": "0", "about": "No other spin of the crystal's own molecule was calculated."}, "sublimation": [{"change": "Cd(C6H10NS2)2(py), crystal → Cd(C6H10NS2)2(py), gas", "static_energy_kJ_per_mol": {"rev-vdW-DF2": 204.1, "r²SCAN-D4": 187.5, "r²SCAN+rVV10": 208.4, "PBE0-D4": 187.8, "range": "20.9 kJ/mol, 11% of their mean size"}, "enthalpy_at_298_K_kJ_per_mol_guessed_as_2RT_less": {"rev-vdW-DF2": 199.1, "r²SCAN-D4": 182.5, "r²SCAN+rVV10": 203.4, "PBE0-D4": 182.8, "range": "20.9 kJ/mol, 11% of their mean size"}}], "parts_of_the_first_static_energy_kJ_per_mol": {"parting_the_rigid_molecules_in_rev-vdW-DF2": 223.7, "their_relaxing_in_the_gas_in_rev-vdW-DF2": -19.6, "the_D4_term_of_r²SCAN-D4": 111.5, "the_D4_term_of_PBE0-D4": 190.6}, "in_rev-vdW-DF2": {"mean_bonds_Å": {"measured": {"Cd–S": 2.61, "Cd–N": 2.321}, "relaxed_crystal": {"Cd–S": 2.638, "Cd–N": 2.345}, "gas": {"Cd–S": 2.635, "Cd–N": 2.377}}, "crystal": {"density_g_per_cm3": 1.66, "short_contacts_between_molecules_Å": {"C···H": 2.62, "H···H": 2.08, "S···H": 2.78, "Cd···S": 4.0}, "space_group": "P2_1/c", "hall_symbol": "-P 2ybc", "cell_Å_and_degrees": [8.722, 9.751, 24.234, 90.0, 96.276, 90.0], "fractional_sites": "Cd 0.8283 0.6276 0.4099; S 0.7176 0.6161 0.3034; S 0.9634 0.4340 0.3593; S 0.7954 0.5435 0.5092; S 0.5895 0.7556 0.4506; N 0.8556 0.4159 0.2517; N 0.5612 0.6647 0.5534; N 0.9761 0.8289 0.4137; C 0.0935 0.0924 0.4328; C 0.9616 0.0708 0.3957; C 0.1676 0.9795 0.4591; C 0.8461 0.4819 0.3000; C 0.6393 0.6553 0.5086; C 0.9067 0.9377 0.3874; C 0.1053 0.8491 0.4485; C 0.9367 0.2845 0.2476; C 0.7545 0.4480 0.2009; C 0.5963 0.5820 0.6040; C 0.4296 0.7577 0.5557; C 0.8176 0.1685 0.2393; C 0.6274 0.3398 0.1918; C 0.6224 0.6738 0.6554; C 0.4578 0.8536 0.6056; C 0.6988 0.1968 0.1891; C 0.4853 0.7698 0.6591; H 0.1366 0.1965 0.4411; H 0.9029 0.1575 0.3740; H 0.2713 0.9936 0.4882; H 0.8033 0.9154 0.3590; H 0.1587 0.7572 0.4682; H 0.0180 0.2700 0.2850; H 0.0039 0.2904 0.2115; H 0.8266 0.4459 0.1661; H 0.7091 0.5519 0.2046; H 0.6977 0.5184 0.5993; H 0.4970 0.5130 0.6073; H 0.3261 0.6938 0.5592; H 0.4133 0.8142 0.5164; H 0.7590 0.1592 0.2773; H 0.8780 0.0709 0.2337; H 0.5539 0.3461 0.2261; H 0.5537 0.3620 0.1528; H 0.7294 0.7337 0.6535; H 0.6416 0.6080 0.6926; H 0.3578 0.9225 0.6058; H 0.5588 0.9193 0.6005; H 0.6069 0.1189 0.1865; H 0.7563 0.1884 0.1507; H 0.3813 0.7076 0.6638; H 0.5048 0.8362 0.6960"}, "gas": {"Cd(C6H10NS2)2(py)": {"search": "The learned potential OrbMol-v2 relaxed 24 shaken starts, with any groups turned, and no other isomer tried. DFT relaxed the shape that it has in the crystal's start, and the potential's lowest. The second ended lower, by 0.6 kJ/mol.", "ligand_atoms_at_bonding_distance": "Cd has 1 N and 4 S", "dipole_D": 2.59, "structure_Å": "Cd 0.168 0.030 0.234; S -2.088 0.735 1.515; S -0.609 2.379 -0.499; S 2.190 -0.717 -1.373; S 0.015 -2.485 -0.328; N -2.863 3.163 0.702; N 1.971 -3.321 -1.944; N 1.547 0.275 2.154; C 3.161 0.561 4.401; C 3.558 -0.256 3.342; C 1.942 1.232 4.314; C -1.940 2.179 0.589; C 1.446 -2.267 -1.277; C 2.723 -0.370 2.234; C 1.161 1.060 3.173; C -2.883 4.350 -0.159; C -4.091 3.020 1.490; C 1.312 -4.629 -2.028; C 3.094 -3.197 -2.879; C -4.043 4.249 -1.154; C -5.294 2.873 0.553; C 0.746 -4.834 -3.436; C 2.591 -3.353 -4.316; C -5.374 4.054 -0.420; C 1.845 -4.680 -4.492; H 3.795 0.674 5.283; H 4.503 -0.799 3.368; H 1.593 1.881 5.118; H 2.990 -0.981 1.366; H 0.188 1.545 3.057; H -1.916 4.434 -0.667; H -3.016 5.234 0.493; H -4.200 3.931 2.109; H -3.983 2.155 2.154; H 0.530 -4.680 -1.262; H 2.072 -5.402 -1.806; H 3.818 -3.999 -2.640; H 3.577 -2.227 -2.718; H -3.850 3.395 -1.827; H -4.068 5.158 -1.777; H -5.185 1.926 -0.004; H -6.215 2.796 1.154; H -0.050 -4.088 -3.602; H 0.279 -5.831 -3.498; H 3.445 -3.287 -5.010; H 1.919 -2.505 -4.543; H -6.194 3.904 -1.141; H -5.614 4.974 0.146; H 2.564 -5.515 -4.391; H 1.419 -4.752 -5.506"}}}, "run_times": ["r²SCAN single point on a molecule, to choose its spin, in VASP (50 atoms): 72 s on 16 vCPUs (AMD EPYC).", "rev-vdW-DF2 relaxation of a crystal and its cell in VASP (200 atoms): 1,700 s on 16 vCPUs (AMD EPYC).", "single points on a crystal, up to r²SCAN+rVV10, in VASP (200 atoms): 1,081 s on 16 vCPUs (AMD EPYC).", "single points on a crystal, up to PBE0, in VASP (200 atoms): 5,530 s on 16 vCPUs (AMD EPYC).", "rev-vdW-DF2 single point on a molecule in its crystal's shape, in VASP (50 atoms): 239 s on 16 vCPUs (AMD EPYC).", "a search of a molecule's shapes, with the learned potential OrbMol-v2 (50 atoms): 122 s on 8 vCPUs (AMD EPYC).", "rev-vdW-DF2 relaxation of a molecule in VASP, 2 runs (50 atoms): 949 to 4,358 s each on 16 vCPUs (AMD EPYC, Intel Xeon).", "single points on a molecule, up to r²SCAN+rVV10, in VASP (50 atoms): 527 s on 16 vCPUs (AMD EPYC).", "single points on a molecule, up to PBE0, in VASP (50 atoms): 1,374 s on 16 vCPUs (AMD EPYC)."]}